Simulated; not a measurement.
{"formula": "LiUTiS4", "space_group": "Imma", "property": "magnetic ground state among collinear orders", "method": {"name": "r²SCAN", "program": "dft", "known_error": "On compounds of Ce, Yb and the actinides in our tests, it told rightly whether a magnet has a net moment or is an antiferromagnet in 29 of 41, and gave moments to 30 of 43 that have no magnetic order. Its competing phases and elements may have used any of our builds. Put on one zero, their energies agreed within 0.13 meV per atom in nine of ten, but about one magnetic run in fifty ended in another state."}, "notes": ["The moments are spins alone, and a site's is that within a sphere whose radius is about 0.4 of its atom's shortest bond.", "A label such as S1 counts that element's sites, in the structure's order.", "The values with spin–orbit coupling rest on a further run, with no atom moved and the spins started along c. All the others leave it out. A small change in an actinide's spin doesn't show that the coupling matters little.", "The polarisation is averaged over about 0.1 eV.", "A partly filled 5f shell has several states in r²SCAN, and a calculation can end in one that is up to 0.1 eV per atom above the lowest, with another gap and another ranking of the magnetic orders.", "The moments on uranium are the spins alone, without the orbital moment, which opposes the spin and is usually as large or larger. The real moments on uranium, and their order, may be quite different, or they may vanish.", "The fillings of the 5f orbitals in these states weren't compared, so some of the difference between them may not be a coupling of the spins.", "Without a U, r²SCAN can turn an insulating sulfide or selenide with moments into a metal, as r²SCAN did GaV₄S₈ in our tests, though most such metals had no gap in HSE06 either.", "r²SCAN can give a metal moments that are too large, or that the real one lacks, and can choose the wrong order."], "caution": "Some of these results are doubtful; see the notes after them.", "structure": {"cell": {"a": 7.261, "b": 8.034, "c": 10.516}, "sites": [["Li", "4e", 0, 0.25, 0.6392], ["U", "4a", 0, 0, 0], ["Ti", "4c", 0.25, 0.25, 0.25], ["S", "8h", 0, 0.0352, 0.2543], ["S", "8i", 0.2467, 0.25, 0.0119]], "relaxed_in": "r²SCAN", "starting_structure": "a calculated one from the Alexandria database"}, "values": {"magnetic_order": "ferromagnetic", "kind_of_order_is_decided_in_this_method": true, "net_moment_μB_per_formula_unit": 3.0, "magnetisation_T": 0.23, "site_moments_μB": {"U": 1.98, "Ti": 0.72, "S1": -0.06, "S2": -0.06}, "spin_polarisation_at_fermi_level_percent": 100, "whole_band_gap_of_the_insulating_spin_eV": 2.09, "with_spin_orbit": {"sizes_of_spin_moments_μB": {"U": 1.84, "Ti": 0.74}, "net_spin_moment_μB_per_formula_unit": 2.91}, "without_it_on_the_same_k_points": {"sizes_of_spin_moments_μB": {"U": 1.98, "Ti": 0.72}, "net_spin_moment_μB_per_formula_unit": 3.0}, "list_of_orders": [{"order": "parallel spins", "energy_meV_per_magnetic_atom": 0}, {"order": "spins opposed in none of the Ti–Ti pairs at 3.63 Å, 1/4 of the Ti–U pairs at 3.77 Å and half of the U–U pairs at 4.02 Å", "energy_meV_per_magnetic_atom": 36}, {"order": "spins opposed in half of the Ti–Ti pairs at 3.63 Å, 1/4 of the Ti–U pairs at 3.77 Å and half of the U–U pairs at 4.02 Å", "energy_meV_per_magnetic_atom": 42}, {"order": "spins opposed in all of the Ti–Ti pairs at 3.63 Å, half of the Ti–U pairs at 3.77 Å and all of the U–U pairs at 4.02 Å (0.4 μB on Ti)", "energy_meV_per_magnetic_atom": 58}]}, "ground_state": {"method": "r²SCAN", "program": "dft", "energy_above_hull_meV_per_atom": 35}, "notes_on_the_results": {"notes": ["By their coarse meshes of k-points, the list's energies can be several meV off.", "This is the lowest state found from 13 collinear starts. The list's distances and energies, per U or Ti atom, are from rougher runs with fewer k-points, on the structure relaxed from parallel spins. With the two compared states relaxed and with the full k-points, the best other state lies 30 meV per U or Ti atom higher. The list leaves out further states, from +50 up.", "It is a half-metal, with its gap in the minority spin. r²SCAN puts the filled 5f levels of uranium too high and the empty ones too low, which can close a gap, and then makes its magnetic order and spin polarisation unreliable."]}}